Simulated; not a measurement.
{"fragment": "H", "formula": "H", "covered_by": "H*, 6 in the cell, or 6.6 a nm²", "face": "CoAl(110)", "about": "Part of a network of reactions for the thermal atomic layer deposition of CoAl on itself. The slab was cut from the crystal at rev-vdW-DF2's lattice (a = 2.839 Å), and is 6.2 Å thick, with its lowest 50% of atoms held and Al and Co outermost. It's the face that NiAl and RhAl have lowest in rev-vdW-DF2, and its surface energy is 5% above that of CoAl's own lowest, (210), at the middle of the film's range of chemical potentials. In rev-vdW-DF2's tests of this slab with Cl, CO and an adatom, a finer k-mesh than the energies' moved an energy of adsorption by up to 0.02 eV (0.8%), a wider cell (where the site was the same) by 0.006 eV (0.3%), and more held layers by 0.04 eV (1.9%), where the percentages are of those energies' mean size. The clean slab has no moment in rev-vdW-DF2, but r²SCAN+rVV10 has a magnetic state that is 41 meV an atom lower, which isn't used.", "method": "Plane-wave PAW DFT in our DFT code. rev-vdW-DF2 made the structures and vibrations, from starts that learned potentials proposed, and r²SCAN+rVV10, optB88-vdW and RPBE are single points on those structures. optB88-vdW is close kin to rev-vdW-DF2, so their agreement shows little. RPBE has no dispersion, so it binds large fragments too weakly, to the slab and to each other. A star marks what is adsorbed. Energies are electronic, with no zero-point energy unless they say so. PET-MAD ran with D3 dispersion. The slab is Al32Co32, with its lowest 32 atoms held, in a cell of 0.91 nm² by 20 Å, with a dipole correction. Its k-mesh is 2×2 shifted for structures and 3×3 shifted for energies, which are extrapolated from a Gaussian smearing of 0.2 eV. Each energy had a search for lower electronic states. rev-vdW-DF2's also tested for a magnet, and the other methods have spin only where it found one. In a bond or a structure the slab's atoms are marked (s) and the layer's (l), and z is from the slab's highest atom under the layer alone. Atoms count as bonded within 1.22 times the sum of their covalent radii plus 0.1 Å, and hollows of different stacking aren't told apart. Wavenumbers are with the slab held still, so by the reduced mass the stretch of a bond to one of its atoms is too low, by up to about half where that atom is much the lighter. The layer is held still too, so the stretch of a heavy atom's bond to one of its light atoms can be several times too low. The layer's copies are spectators, and whatever the equation names is added to them. Every structure has that same count, which stay whole on the slab but are arranged anew, and its energy is taken against the layer alone, as its own search arranged it, which needn't be the lowest way. What is added can squeeze the spectators into the rest of a small cell, which can cost more than on a wide face at this coverage. Only a metal atom that is added, bare or in a complex, may bond to spectators, and not if one of its ligands is their like. Any other bond to one counts as another species, and so as another step. Whether such a layer would form, or last at a process's temperature, isn't tested here.", "the_layer_alone_in_rev-vdW-DF2": {"copies_by_their_bonds": {"H to 2 Co": 6}}, "known_errors": ["Against 9 binding energies of H, O and small molecules on Ru, Rh and Ir, derived from measurements, the mean absolute error was 0.33 eV (29% of the mean size) in rev-vdW-DF2, 0.49 (43%) in r²SCAN+rVV10, 0.33 (29%) in optB88-vdW and 0.29 (25%) in RPBE. In rev-vdW-DF2, all of them were too strong. RPBE's error is mostly that of NH₃ and two alkanes, which it binds too weakly or not at all. In rev-vdW-DF2, 7 differences between them of over 0.2 eV (0.61 on average) were 25% off, and 100% had the right sign. So rev-vdW-DF2 missed our pass mark (0.2 eV and 25%, with differences under 50% off and 85% right in sign). Trends between faces are barely tested. No measured case had a halogen, a precursor or a large ligand, or was on Mo or a compound.", "That check is of clean faces. Among spectators only two values were checked, water's binding among O on Ru and CO's barrier to burning among O on Rh (with 0.44 of a layer, against the measured 0.5), and the mean absolute error was 0.18 eV (20% of the mean size) in rev-vdW-DF2, 0.33 (37%) in r²SCAN+rVV10, 0.18 (21%) in optB88-vdW and 0.27 (30%) in RPBE. These are too few for a pass.", "A lower arrangement may exist. A fragment that is no step's reactant has seldom had such a start.", "Of 161 random states and tops on covered faces, a search twice as long from another seed found one lower by over 0.1 eV for 29 (18%), by 1.12 eV at most, and only a higher one for 25. It found one for 1 of the 2 that had none.", "In 14 random cases with no spin in the narrower cells, VASP's r²SCAN+rVV10 gave the saddles' heights over their two ends within 0.008 eV of this program's on average (1.0% of their mean size), and 0.04 eV at worst."], "search": "The learned potential PET-MAD relaxed 72 starts, and then 32 changes to the lowest. Another learned potential relaxed the lowest again. DFT relaxed 5 of the proposed structures.", "reaction": "0.5 H2(g) → H*", "its_energy_eV": {"covered": {"rev-vdW-DF2": -0.6, "r²SCAN+rVV10": -0.72, "optB88-vdW": -0.53, "RPBE": -0.48, "range": "0.24 eV, 41% of their mean size (0.19 eV without RPBE)", "signs": "agree"}, "clean": {"rev-vdW-DF2": -0.74, "r²SCAN+rVV10": -0.85, "optB88-vdW": -0.68, "RPBE": -0.6}}, "rise_from_the_clean_face_eV": {"rev-vdW-DF2": 0.14, "r²SCAN+rVV10": 0.13, "optB88-vdW": 0.15, "RPBE": 0.12, "range": "0.03 eV, 22% of their mean size (0.02 eV without RPBE)", "signs": "agree"}, "in_rev-vdW-DF2": {"bonded": "H to 2 Co", "bonded_on_the_clean_face": "H to 2 Co", "bonds_to_the_slab_Å": {"H1–Co(s)": [1.71, 1.71]}, "bader_charge_e": -0.41, "work_function_eV": {"the_layer_alone": 4.85, "with_it": 4.81}, "wavenumbers_cm-1": "267 987 1127", "to_the_nearest_spectators_Å": ["H1–H(l) 2.81", "H1–H(l) 3.78", "H1–H(l) 4.24"], "structure_Å": "H1 0.00 0.00 0.88; Co(s) -0.91 -1.01 -0.15; Co(s) 0.67 1.22 -0.12; H(l) 1.43 2.42 0.84; H(l) 3.07 -2.21 0.85; H(l) -3.48 2.42 0.85"}, "run_times": ["a search for a fragment's layers with the learned potential PET-MAD (85 atoms): 1,610 s on 16 vCPUs (AMD EPYC).", "anneals by molecular dynamics, and relaxations with a learned potential, and not DFT (70 atoms): 85 s on one shared H100.", "relaxations with a learned potential, and not DFT, 2 runs (70 to 71 atoms): 1 to 2 s each on one shared H100.", "rev-vdW-DF2 relaxation of a slab in our DFT code, 10 runs (70 to 71 atoms): 32 to 77 s each on 16 vCPUs (AMD EPYC, Intel Xeon).", "rev-vdW-DF2 single point on a slab in our DFT code, with a search for lower electronic states, 4 runs (70 to 71 atoms): 13 to 354 s each on 16 vCPUs (AMD EPYC, Intel Xeon).", "a search for a fragment's poses with the learned potential PET-MAD (65 atoms): 48 s on 16 vCPUs (AMD EPYC).", "a search for a fragment's poses among spectators with the learned potential PET-MAD (71 atoms): 133 s on 16 vCPUs (Intel Xeon).", "r²SCAN+rVV10 single point on a slab in our DFT code, with a search for lower electronic states, 2 runs (70 to 71 atoms): 65 to 104 s each on 16 vCPUs (AMD EPYC, Intel Xeon).", "optB88-vdW single point on a slab in our DFT code, with a search for lower electronic states, 2 runs (70 to 71 atoms): 51 to 62 s each on 16 vCPUs (Intel Xeon).", "RPBE single point on a slab in our DFT code, with a search for lower electronic states, 2 runs (70 to 71 atoms): 17 to 25 s each on 16 vCPUs (AMD EPYC, Intel Xeon).", "rev-vdW-DF2 force constants of an adsorbate by finite differences in our DFT code (71 atoms): 44 s on 16 vCPUs (AMD EPYC)."]}